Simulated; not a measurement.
{"formula": "FeRh4Zn2Ga", "space_group": "P4/mmm", "property": "relaxed structure and formation energy", "method": {"name": "r²SCAN", "program": "dft", "known_error": "On magnetic metals in our tests, it missed measured formation enthalpies by 0.08 eV per atom and volumes by 2% on average. Its competing phases and elements may have used one too. Put on one zero, their energies agreed within 0.13 meV per atom in nine of ten, but about one magnetic run in fifty ended in another state."}, "notes": ["A learned potential took the relaxation's first steps, and DFT finished it. No distortion of lower symmetry was looked for, except any that an order of spins or orbitals brings, so the crystal may be unstable against one.", "The hull is built from a list of measured and predicted phases of these elements, in the same method. Most of those were relaxed by a learned potential and then loosely by DFT, which in a few left the potential's cell as it was.", "In our tests the cohesive energies of 22 transition metals missed by 0.4 eV per atom on average, and a compound carries its elements' errors in proportion.", "The states at the Fermi level are averaged over about 0.1 eV.", "A label such as Zn1 counts that element's sites, in the structure's order.", "Our list of phases has no other structure of this formula, so none was compared.", "r²SCAN puts the magnetic metals Cr, Fe and Co too low in energy beside many of their compounds, so one that has been made can seem unstable, most of all where that element is among its competing phases. In our tests, the formation energies of CoSb, Co₂P, Zr₂Co, HfCo₂, FeGe, FeSi and Cr₃Si lay about 0.1 to 0.2 eV per atom above measured ones, but those of Pt's alloys with Cr or Fe (CrPt₃, FePt, FePt₃ and Fe₃Pt) lay about as far below.", "r²SCAN can give a metal moments that are too large, or that the real one lacks, and can choose the wrong order."], "values": {"formation_energy_eV_per_atom": -0.527, "energy_above_hull_meV_per_atom": 12, "cohesive_energy_eV_per_atom": 4.55, "band_gap_eV": 0.0, "states_at_fermi_level_per_eV_per_atom": 0.33, "unenhanced_sommerfeld_coefficient_mJ_per_K2_per_mol_of_atoms": 0.78, "density_g_per_cm3": 10.42, "volume_Å3_per_atom": 13.31, "magnetic_order": "ferromagnetic", "kind_of_order_is_decided_in_this_method": true, "net_moment_μB_per_formula_unit": 4.58, "dimensions_of_bonding": 3, "is_polar": false, "nearest_neighbours_Å": {"Rh–Ga": 2.58, "Rh–Zn": 2.58, "Fe–Rh": 2.59}, "neighbours": {"Fe": "8 Rh at 2.59 Å and 6 Zn (4 at 2.98 and 2 at 2.99 Å)", "Rh": "4 Zn (2 at 2.58 and 2 at 2.59 Å), 2 Ga at 2.58 Å, 2 Fe at 2.59 Å and 6 Rh (5 at 2.98 and 1 at 3.00 Å)", "Zn1": "8 Rh at 2.58 Å, 4 Ga at 2.98 Å and 2 Fe at 2.99 Å", "Zn2": "8 Rh at 2.59 Å, 4 Fe at 2.98 Å and 2 Ga at 2.99 Å", "Ga": "8 Rh at 2.58 Å and 6 Zn (4 at 2.98 and 2 at 2.99 Å)"}, "lowest_mixture_of_other_formulas": [{"formula": "Fe2Rh4ZnGa", "space_group": "P4/mmm", "share_of_atoms": 0.5, "formation_energy_eV_per_atom": -0.513, "structure_is_from": "OQMD"}, {"formula": "Rh4Zn3Ga", "space_group": "P4/mmm", "share_of_atoms": 0.5, "formation_energy_eV_per_atom": -0.566, "structure_is_from": "OQMD"}], "energy_above_that_mixture_meV_per_atom": 12}, "structure": {"cell": {"a": 4.22, "c": 5.978}, "sites": [["Fe", "1a", 0, 0, 0], ["Rh", "4i", 0, 0.5, 0.251], ["Zn", "1b", 0, 0, 0.5], ["Zn", "1c", 0.5, 0.5, 0], ["Ga", "1d", 0.5, 0.5, 0.5]], "relaxed_in": "r²SCAN", "before_relaxation": {"source": "a calculated one from the Open Quantum Materials Database", "space_group": "P4/mmm", "cell": {"a": 4.262, "c": 6.03}, "sites": [["Fe", "1a", 0, 0, 0], ["Rh", "4i", 0, 0.5, 0.2501], ["Zn", "1b", 0, 0, 0.5], ["Zn", "1c", 0.5, 0.5, 0], ["Ga", "1d", 0.5, 0.5, 0.5]]}}, "notes_on_the_results": {"notes": ["The formation energy is relative to ferromagnetic bcc Fe, fcc Rh, hcp Zn and α-Ga."]}, "run_times": {"relaxation_and_ground_state": ["The learned potential PET-OMat, first guess at the structure, which DFT may not use (8 atoms): 10 s on 4 vCPUs (AMD EPYC).", "r²SCAN single point, 9 runs: from 9 s (8 atoms, 96 k-points, spin-polarised) to 28 s (8 atoms, 810 k-points, spin-polarised) on 4 vCPUs (AMD EPYC), summing to 2.7 min.", "r²SCAN single point, 6 runs (spin-polarised): from 13 s (16 atoms, 256 k-points, light settings) to 42 s (32 atoms, 288 k-points) on 16 vCPUs (AMD EPYC), summing to 1.9 min.", "r²SCAN relaxation, 4 runs (spin-polarised): from 13 s (16 atoms, 196 k-points, 4 steps) to 28 s (32 atoms, 98 k-points, 4 steps) on 16 vCPUs (AMD EPYC), summing to 74 s.", "r²SCAN single point (8 atoms, 400 k-points, spin-polarised, light settings): 30 s on 4 vCPUs (AMD EPYC).", "r²SCAN single point with band energies (8 atoms, 1,152 k-points, bands at 207 k-points, spin-polarised): 16 s on 16 vCPUs (AMD EPYC).", "Together these used 68 vCPU-minutes."]}}